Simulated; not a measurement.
{"formula": "La2Ir3ZnSb4", "space_group": "P-4m2", "property": "Bader charges", "method": {"name": "r²SCAN, with Bader's analysis of the density", "program": "our DFT code", "known_error": "In our tests on over 100 crystals, our DFT code's and VASP's mean charges of an element differed by 0.01 e in the median, and by about 0.3 e at most, in perchlorates, where our DFT code's match a calculation with all the electrons."}, "notes": ["Sites are numbered by element in the order of the structure's list, and are given only where an element's atoms differ by 0.05 e or more.", "A Bader charge is not an oxidation state: in a salt it's usually smaller, and in an alloy it also counts how the atoms share the space.", "Our own script averages the atoms' charges, and gives any maximum of the density on a bond between two like atoms of a non-metal or metalloid to those atoms.", "Electrons between the atoms, as in an electride, count as an atom's unless the density has a maximum there.", "The values leave out spin–orbit coupling."], "structure": {"cell": {"a": 4.612, "c": 10.467}, "sites": [["La", "2g", 0, 0.5, 0.248], ["Ir", "1a", 0, 0, 0], ["Ir", "2g", 0, 0.5, 0.6186], ["Zn", "1b", 0.5, 0.5, 0], ["Sb", "1c", 0.5, 0.5, 0.5], ["Sb", "1d", 0, 0, 0.5], ["Sb", "2g", 0, 0.5, 0.867]], "relaxed_in": "r²SCAN", "starting_structure": "a calculated one from the Alexandria database"}, "values": {"mean_charges_e": {"La": 1.59, "Ir": -1.28, "Zn": 0.15, "Sb": 0.12}, "charges_of_unlike_sites_e": {"Ir1": -1.2, "Ir2": -1.31, "Sb1": 0.36, "Sb2": 0.38, "Sb3": -0.12}, "mean_basin_volumes_Å3": {"La": 22.6, "Ir": 24.5, "Zn": 15.7, "Sb": 22.0}}, "ground_state": {"method": "r²SCAN", "program": "our DFT code", "energy_above_hull_meV_per_atom": 89, "magnetic_order": "none"}, "run_times": {"this_property": ["Our DFT code, r²SCAN single point with Bader charges (10 atoms, 384 k-points): 44 s on 4 vCPUs (AMD EPYC)."]}}